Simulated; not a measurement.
{"formula": "Ba3Al4O9", "space_group": "P-1", "property": "point defect", "of": {"defect": "interstitial O"}, "method": {"name": "DD-RSH-CAM supercell at one k-point, with the atoms held where r²SCAN left them after a search in PBEsol, and corrected for its size", "program": "VASP 6.6.1, with our DFT code for the band gap and the permittivities, and pydefect 0.10.1 for the correction", "known_error": "This sort of defect wasn't checked systematically, but donors' levels deeper than 0.1 eV were 0.4 eV from measured ones on average, and anion vacancies' 0.2 eV."}, "notes": ["Charges from 0 to −2 were calculated, in a supercell of 96 atoms whose images lie 12.1 Å apart. There, at one mean-value k-point, away from Γ, VASP relaxed nine defect structures with PBEsol, and then, with r²SCAN, the best at each charge that the defect held. A relaxation stops, often at its first step in the second functional, once it is predicted to gain under 4 meV more in the first or 8 meV in the second, and that gain is counted. One that runs out of steps may have up to 50 meV left. The size correction (after Kumagai and Oba) uses a static permittivity of 8.7 to 10.1 by axis.", "Only its likeliest places were calculated, so a lower one may have been missed. Only the nearest neighbours are listed, so longer bonds may be left out.", "In our tests on nine oxides of Zn, Cd or main-group metals, DD-RSH-CAM's gap was always wider than the measured one, by 0.7 eV on average. So this gap may be too wide, and levels may lie nearer one edge or both than is given.", "The remaining notes are on the crystal's structure and ground state.", "The gap in r²SCAN is typically 20 to 30% too narrow, by our tests."], "caution": "Some of these results are doubtful; see the notes after them.", "values": {"host_band_gap_eV": 7.47, "stable_charges": [0, -2], "further_charges_may_be_stable": true, "transition_levels": [{"charges": "0/-2", "above_valence_band_eV": 4.21, "below_conduction_band_eV": 3.26}]}, "structure": {"cell": {"a": 6.934, "b": 8.154, "c": 9.764, "alpha": 85.05, "beta": 73.61, "gamma": 73.7}, "sites": [["Ba", "2i", 0.0485, 0.0545, 0.1945], ["Ba", "2i", 0.1764, 0.5607, 0.1523], ["Ba", "2i", 0.3032, 0.2176, 0.4627], ["Al", "2i", 0.2607, 0.7221, 0.433], ["Al", "2i", 0.3338, 0.5581, 0.7323], ["Al", "2i", 0.414, 0.1848, 0.8057], ["Al", "2i", 0.4339, 0.8225, 0.9112], ["O", "2i", 0.0386, 0.7902, 0.371], ["O", "2i", 0.2044, 0.6995, 0.6196], ["O", "2i", 0.2317, 0.382, 0.7913], ["O", "2i", 0.2809, 0.0292, 0.8796], ["O", "2i", 0.2953, 0.6813, 0.8825], ["O", "2i", 0.3101, 0.2308, 0.1939], ["O", "2i", 0.3985, 0.5183, 0.3546], ["O", "2i", 0.4162, 0.7982, 0.0947], ["O", "2i", 0.4236, 0.8656, 0.3731]], "relaxed_in": "r²SCAN", "starting_structure": "a guess, made by putting other elements into another crystal's structure, and relaxing or resizing it with learned potentials"}, "ground_state": {"method": "r²SCAN", "program": "our DFT code", "energy_above_hull_meV_per_atom": 0, "magnetic_order": "none"}, "notes_on_the_results": {"notes": ["VASP then ran DD-RSH-CAM on three of the defect's structures and on the perfect cell, with the atoms held. Those are the states that were stable in r²SCAN or might become so, and the hybrid hasn't tested any other charge. The valence-band top is the perfect cell's highest level, moved by r²SCAN's step from its k-point to the true top, and the gap of 7.5 eV is DD-RSH-CAM's by our DFT code. DD-RSH-CAM's share of exact exchange falls from 100% at short range to 34% at long range, which is the inverse of the crystal's electronic permittivity, and is half way between at 0.4 Å.", "As the Fermi level rises through the gap, the defect's charge goes from 0 to −2. (0/−2) lies 4.21 eV above the valence-band top and 3.26 eV below the conduction-band bottom. It takes more than one electron at once (negative U), and there the charge −1 lies 0.10 eV higher. No positive state was found to be stable in the gap.", "Counting from the valence-band top, the study from r²SCAN's energies, in HSE06's gap of 5.4 eV, has (0/−2) at 2.67 eV. That puts (0/−2) 2.75 eV below HSE06's conduction-band bottom.", "At a charge of −2, it has 1 Al at 1.76 Å and 2 Ba at 2.57 Å, and one Al atom has moved 0.8 Å towards it. At a charge of 0, it has 1 O at 1.54 Å.", "At a charge of 0, DD-RSH-CAM leaves a force of 1.7 eV/Å, net of any in the perfect cell, on an atom, so that state might gain up to some tenths of an eV by relaxing.", "No run was made at a positive charge, since the search stops where PBEsol shows no level of the defect's own for more holes, so such a state isn't ruled out."]}, "run_times": {"this_property": ["Our DFT code, r²SCAN DFPT permittivity and Born charges with their ground state (32 atoms, 24 k-points, further k-points of its own for the field's response): 42 s on 16 vCPUs (AMD EPYC).", "Our DFT code, RPA@r²SCAN dielectric matrix at one q-point with its ground state (32 atoms, 2 k-points, 2,121 empty bands, 100 eV screening cutoff): 2.3 min on 16 vCPUs (AMD EPYC).", "Our DFT code, DD-RSH-CAM single point (32 atoms, 12 k-points): 2.2 min on 16 vCPUs (AMD EPYC).", "Our DFT code, DD-RSH-CAM's screened stand-in single point with band energies (32 atoms, 12 k-points, bands at 1 k-point): 3.2 min on 16 vCPUs (AMD EPYC).", "Our DFT code, r²SCAN single point (32 atoms, 24 k-points): 9 s on 16 vCPUs (AMD EPYC).", "Our DFT code, HSE06 single point with band energies (32 atoms, 12 k-points, bands at 1 k-point): 2.8 min on 16 vCPUs (AMD EPYC).", "Our DFT code, r²SCAN single point with band energies (32 atoms, 48 k-points, bands at 4 k-points): 15 s on 16 vCPUs (AMD EPYC).", "Our DFT code, r²SCAN DFPT Γ-point phonons, permittivity and Born charges with their ground state (32 atoms, 24 k-points, further k-points of its own for the field's response): 89 s on 16 vCPUs (AMD EPYC).", "pydefect, finite-size charge corrections, 8 runs: 2 to 3 s each on 4 vCPUs (AMD EPYC), summing to 19 s.", "Its runs, timed or not, include those on the perfect crystal, and the semilocal search for the defect's structures."]}}